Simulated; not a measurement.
{"formula": "Ti2GaSi", "space_group": "Amm2", "property": "Bader charges", "method": {"name": "r²SCAN, with Bader's analysis of the density", "program": "our DFT code", "known_error": "In our tests on over 100 crystals, our DFT code's and VASP's mean charges of an element differed by 0.01 e in the median, and by about 0.3 e at most, in perchlorates, where our DFT code's match a calculation with all the electrons."}, "notes": ["A Bader charge is not an oxidation state: in a salt it's usually smaller, and in an alloy it also counts how the atoms share the space.", "Our own script averages the atoms' charges, and gives any maximum of the density on a bond between two like atoms of a non-metal or metalloid to those atoms.", "Electrons between the atoms, as in an electride, count as an atom's unless the density has a maximum there."], "values": {"mean_charges_e": {"Ti": 1.27, "Ga": -1.13, "Si": -1.41}, "mean_basin_volumes_Å3": {"Ti": 11.2, "Ga": 19.1, "Si": 20.7}}, "structure": {"cell": {"a": 3.65, "b": 3.593, "c": 9.487}, "sites": [["Ti", "2a", 0, 0, 0], ["Ti", "2b", 0.5, 0, 0.2827], ["Ga", "2a", 0, 0, 0.7272], ["Si", "2b", 0.5, 0, 0.5555]], "relaxed_in": "r²SCAN", "starting_structure": "a calculated one from the Alexandria database"}, "ground_state": {"method": "r²SCAN", "program": "our DFT code", "energy_above_hull_meV_per_atom": 43, "magnetic_order": "none"}, "run_times": {"this_property": ["Our DFT code, r²SCAN single point with Bader charges (4 atoms, 3,600 k-points): 57 s on 4 vCPUs (Intel Xeon)."]}}